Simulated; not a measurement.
{"formula": "Zr5Ti2In5", "space_group": "C2/m", "property": "orbital make-up of the electronic states", "method": {"name": "r²SCAN, with Löwdin's projections of the states", "program": "our DFT code", "known_error": "In our tests on 61 crystals, our DFT code and VASP agreed within 0.05 eV on a centre and 1 point on a share nine times in ten, but another choice of orbitals often changes a share by 10 to 60% of itself, and typically moves a centre by 0.1 eV, or by 0.3 for an early metal's d and 0.7 for a metal's p."}, "notes": ["Our DFT code projects the states on free atoms' orbitals, made orthogonal by Löwdin's method, and our own script averages over energy, so counts and shares are approximate.", "A shell's centre is the mean energy of the middle 80% of its filled states, over all its element's atoms, and its marks are the means around their 10% and 90% points. Its count includes its share of the bonds, so a formally empty shell has one too.", "Energies are from the Fermi level, and states are counted down to −17 eV. A shell may have gaps between its marks, so its centre is a mean and needn't be a level. Weight in a distant band can pull a mark far out, and the centre too.", "Densities of states are of both spins, and are converged to about 5%, except beside narrow peaks and in dips. Those at the Fermi level are averaged over about 0.1 eV, so beside a steep edge they take in its tail.", "The rest of the states lies in shells that aren't named, such as most elements' outer s, or in no orbital, as between the atoms. Most metals' empty p shells aren't projected on, so their neighbours' counts and shares take in part of that weight.", "These states are calculated without spin–orbit coupling, which would split In 5p.", "The remaining notes are on the crystal's structure and ground state.", "r²SCAN can give a metal moments that are too large, or that the real one lacks, and can choose the wrong order."], "caution": "The crystal's structure or ground state is in some doubt; see the notes after the results.", "structure": {"cell": {"a": 15.265, "b": 3.372, "c": 11.413, "beta": 118.37}, "sites": [["Zr", "2a", 0, 0, 0], ["Zr", "4i", 0.0708, 0, 0.754], ["Zr", "4i", 0.2638, 0, 0.255], ["Ti", "4i", 0.1718, 0, 0.5065], ["In", "2d", 0, 0.5, 0.5], ["In", "4i", 0.3288, 0, -0.0035], ["In", "4i", 0.3949, 0, 0.7323]], "relaxed_in": "r²SCAN", "starting_structure": "a calculated one from the Alexandria database"}, "values": {"filled_shells": {"Zr 4d": {"electrons_per_atom": 3.1, "centre_eV": -1.55, "lower_mark_eV": -4.4, "upper_mark_eV": -0.4}, "Ti 3d": {"electrons_per_atom": 2.8, "centre_eV": -1.09, "lower_mark_eV": -3.0, "upper_mark_eV": -0.3}, "In 5s": {"electrons_per_atom": 1.1, "centre_eV": -6.01, "lower_mark_eV": -8.1, "upper_mark_eV": -2.9}, "In 5p": {"electrons_per_atom": 2.3, "centre_eV": -2.61, "lower_mark_eV": -6.1, "upper_mark_eV": -0.7}}, "states_at_the_fermi_level_per_eV_per_atom": 0.48, "mean_states_per_eV_per_atom_in_ranges_from_the_fermi_level": {"−1.5 to 0 eV": 0.97, "−0.3 to 0 eV": 0.51, "0 to 0.3 eV": 0.61, "0 to 1.5 eV": 0.84}, "shares_at_the_fermi_level_percent": {"Zr 4d": 54, "Ti 3d": 25, "In 5p": 15, "In 5s": 1, "the rest": 5}, "states_at_the_fermi_level_per_eV_per_atom_of_its_element": {"Zr 4d": 0.63, "Ti 3d": 0.73, "In 5s": 0.014, "In 5p": 0.17}}, "ground_state": {"method": "r²SCAN", "program": "our DFT code", "energy_above_hull_meV_per_atom": 74, "magnetic_order": "antiferromagnetic"}, "notes_on_the_results": {"notes": ["Within 1.5 eV of the Fermi level the density of states, per eV and atom and averaged over about 0.1 eV, is highest (1.47) at −0.70 eV. It stays above half of that from −1.53 to −0.43 eV, which reaches beyond those 1.5 eV. Within 1.5 eV of the Fermi level it is lowest (0.48) at the Fermi level.", "The remaining notes are on the crystal's structure and ground state.", "In its magnetic order, a distortion strains the crystal by up to 0.2% and shifts atoms by up to 0.03 Å, which is averaged out in the structure that is given."]}, "run_times": {"this_property": ["Our DFT code, r²SCAN single point with density of states (24 atoms, 120 k-points, 630-point k-mesh for the density of states, spin-polarised): 4.2 min on 16 vCPUs (AMD EPYC)."]}}